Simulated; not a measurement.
{"material": "amorphous Hf₆₀Y₃₂La₈ oxide", "family": "amorphous high-κ oxides", "design": {"base": "Hf", "second": "La", "second_percent": 8, "third": "Y", "third_percent": 32, "fourth": null, "fourth_percent": 0, "nitrogen": 0}, "nominal_atomic_percent": {"Hf": 21.43, "La": 2.86, "O": 64.29, "Y": 11.43}, "method": "One cell of this glass, which learned potentials quenched from the melt and DFT then relaxed. One cell's values scatter about the glass's. Springs kept the hot anions from pairing. So fast a quench leaves more disorder than a real glass has, and the composition may really crystallise or unmix. VASP then calculated the cells in r²SCAN+rVV10 at one k-point, without spin. A cell counts as relaxed if no force is over 0.15 eV/Å. A learned potential proposes how the ions follow a strain or a field, and directions in which it slides are pinned. That can leave one cell's modulus a fifth too high. The moduli are Voigt's averages, an upper bound. Neighbours are counted within 1.32 times the cation's usual distance to its three nearest anions, and their means are over the cations. The mean bond length averages each kind of bond's median. The formation energy is from the elements' crystals and molecules, whose runs had their own cutoff and k-meshes, with no correction. The electrons' responses are plain r²SCAN's. The spectrum is of independent electrons on a finer mesh, with the empty bands raised by HSE06's shift. Tauc's line is fitted where α is 30,000 to 200,000 per cm, and no gap is given where it ends well below the cells' lowest transitions. The index is at 633 nm, from ε∞ in a finite field, with that spectrum's dispersion.", "check_against_measurements": {"summary": "Against measurements on dense films and bulk glasses of oxides and oxynitrides, this method's mean error, and its root-mean-square error in a change, were: density 1% low and 5% (45 cases); Young's modulus 18% low and 21% (29 cases); index 1% high and 3% (34 cases); dielectric constant κ 3% low and 37% (76 cases); Tauc gap 13% low and 23% (31 cases, and 1 with no value). Over amorphous materials of all sorts, they were 1% high and 2% for 50 bond lengths, and 1% high and 13% for 53 coordination numbers. No formation energy or thermal conductivity was compared.", "properties": {"density": {"bar": "met", "least_change_taken_as_resolved": "12%"}, "Young's modulus": {"bar": "missed, with an error in a change of 21% (23% among films), against a bar of 11% and 64% for predicting no change", "least_change_taken_as_resolved": "26%"}, "refractive index": {"bar": "missed, with an error in a change of 4.1% among films, against a bar of 3.5% and 19% for predicting no change", "least_change_taken_as_resolved": "7%"}, "dielectric constant κ": {"bar": "missed, with an error in a change of 37% (45% among films), against a bar of 15% and 90% for predicting no change", "least_change_taken_as_resolved": "57%"}, "Tauc gap": {"bar": "missed, with an error in a change of 23%, against a bar of 9% and 39% for predicting no change", "least_change_taken_as_resolved": "26%"}, "mean bond length": {"bar": "missed, with an error in a change of 2.7% among films, against a bar of 2% and 22% for predicting no change", "least_change_taken_as_resolved": "4%"}, "mean coordination number": {"bar": "missed, with an error in a change of 13% (15% among films), against a bar of 10% and 69% for predicting no change", "least_change_taken_as_resolved": "17%"}}}, "atoms_in_the_cell": {"Hf": 21, "La": 3, "O": 63, "Y": 11}, "density_g_per_cm3": 8.088, "youngs_modulus_gpa": 154.633, "mean_coordination": 6.629, "mean_bond_length_angstrom": 2.215, "formation_energy_ev_per_atom": -3.814, "bulk_modulus_gpa": 131.739, "shear_modulus_gpa": 59.275, "failures": [], "structure_from_the_learned_potential": {"cubic_cell_side_angstrom": 10.844, "positions_angstrom": {"Hf": [[4.226, 6.874, 5.563], [2.912, 7.513, 0.696], [2.285, 3.848, 6.098], [8.391, 8.139, 6.111], [10.088, 7.579, 0.467], [9.588, 4.398, 6.602], [1.046, 0.165, 5.905], [0.567, 0.084, 0.749], [4.047, 9.879, 5.32], [6.272, 7.906, 0.157], [10.743, 9.182, 8.8], [6.229, 7.281, 3.121], [10.016, 3.743, 0.423], [8.128, 6.341, 8.856], [3.579, 0.204, 10.762], [6.619, 0.891, 4.354], [4.622, 5.139, 8.811], [2.63, 3.462, 0.286], [7.569, 3.004, 8.824], [1.438, 9.026, 3.268], [3.144, 8.936, 8.485]], "La": [[7.365, 0.509, 0.467], [6.142, 4.018, 5.555], [3.471, 1.836, 3.269]], "O": [[0.651, 4.949, 6.98], [2.621, 5.661, 5.196], [8.837, 4.585, 9.715], [7.015, 5.628, 2.21], [10.039, 7.148, 9.124], [7.772, 4.745, 7.438], [6.651, 9.551, 10.048], [7.13, 8.727, 1.891], [5.679, 3.292, 8.15], [2.225, 9.692, 1.467], [10.193, 5.714, 1.13], [7.486, 0.976, 8.623], [2.923, 4.288, 8.081], [2.959, 1.947, 9.608], [0.812, 3.513, 1.716], [1.59, 10.391, 9.684], [9.189, 4.005, 4.759], [7.228, 2.777, 10.779], [9.54, 2.708, 7.79], [0.855, 3.852, 9.927], [2.341, 5.561, 0.482], [5.297, 8.371, 4.599], [2.233, 1.405, 1.051], [7.105, 7.644, 7.449], [1.349, 8.124, 7.767], [5.26, 5.822, 4.224], [3.612, 3.776, 2.108], [4.425, 10.702, 8.869], [7.865, 10.043, 5.308], [5.906, 2.609, 3.457], [10.781, 0.17, 2.622], [2.27, 7.329, 2.574], [7.93, 0.583, 2.863], [8.089, 7.444, 4.152], [1.746, 1.973, 6.83], [1.124, 7.791, 10.5], [4.882, 0.057, 3.778], [3.984, 8.925, 10.459], [5.079, 0.963, 0.89], [4.517, 4.102, 10.564], [10.515, 8.406, 2.255], [4.864, 7.258, 1.51], [6.179, 6.302, 9.633], [4.48, 8.498, 7.06], [3.361, 6.842, 9.115], [2.628, 8.28, 4.984], [0.156, 6.059, 3.97], [1.496, 3.23, 4.311], [4.031, 2.905, 5.674], [5.021, 5.664, 6.888], [2.75, 10.405, 6.91], [10.337, 1.639, 10.777], [5.392, 0.252, 6.313], [9.514, 6.548, 6.529], [9.973, 9.674, 10.66], [0.017, 9.15, 4.965], [8.171, 7.28, 10.732], [7.405, 2.041, 5.791], [2.291, 10.733, 4.283], [9.03, 9.348, 7.652], [0.046, 0.083, 7.687], [8.996, 3.447, 2.101], [10.31, 1.156, 5.229]], "Y": [[5.92, 3.831, 1.49], [6.31, 9.843, 7.957], [9.079, 5.522, 3.11], [4.076, 1.695, 7.649], [0.814, 7.016, 5.741], [0.784, 1.903, 8.825], [10.385, 2.381, 3.437], [1.822, 5.153, 2.889], [9.007, 9.617, 3.346], [1.329, 5.893, 9.102], [8.859, 0.712, 6.823]]}}, "structure_relaxed_by_dft": {"cubic_cell_side_angstrom": 10.809, "positions_angstrom": {"Hf": [[4.211, 6.857, 5.546], [2.906, 7.503, 0.701], [2.27, 3.835, 6.09], [8.394, 8.129, 6.07], [10.056, 7.548, 0.47], [9.556, 4.379, 6.577], [1.031, 0.131, 5.899], [0.589, 0.087, 0.742], [4.026, 9.853, 5.287], [6.275, 7.866, 0.148], [10.709, 9.147, 8.795], [6.196, 7.254, 3.104], [9.942, 3.718, 0.408], [8.123, 6.337, 8.772], [3.61, 0.219, 10.742], [6.599, 0.885, 4.333], [4.606, 5.13, 8.791], [2.61, 3.45, 0.291], [7.552, 2.999, 8.767], [1.408, 8.992, 3.256], [3.138, 8.928, 8.469]], "La": [[7.431, 0.501, 0.416], [6.144, 4.008, 5.535], [3.458, 1.861, 3.292]], "O": [[0.649, 4.938, 6.962], [2.608, 5.647, 5.187], [8.851, 4.591, 9.619], [6.981, 5.62, 2.16], [10.027, 7.133, 9.102], [7.731, 4.71, 7.39], [6.638, 9.511, 9.999], [7.155, 8.697, 1.874], [5.649, 3.286, 8.137], [2.221, 9.641, 1.465], [10.165, 5.679, 1.114], [7.463, 0.969, 8.597], [2.899, 4.266, 8.079], [2.954, 1.932, 9.587], [0.78, 3.479, 1.714], [1.586, 10.36, 9.663], [9.096, 3.996, 4.745], [7.302, 2.798, 10.735], [9.518, 2.69, 7.761], [0.839, 3.824, 9.908], [2.307, 5.543, 0.483], [5.265, 8.352, 4.562], [2.24, 1.395, 1.068], [7.07, 7.63, 7.375], [1.349, 8.112, 7.744], [5.246, 5.802, 4.205], [3.596, 3.776, 2.105], [4.419, 10.671, 8.838], [7.829, 10.017, 5.274], [5.888, 2.608, 3.462], [10.762, 0.104, 2.618], [2.258, 7.298, 2.578], [7.928, 0.608, 2.838], [8.048, 7.402, 4.139], [1.735, 1.961, 6.807], [1.117, 7.797, 10.472], [4.869, 0.048, 3.735], [3.975, 8.921, 10.435], [5.116, 1.021, 0.858], [4.502, 4.088, 10.536], [10.46, 8.317, 2.282], [4.848, 7.259, 1.498], [6.175, 6.281, 9.571], [4.456, 8.47, 7.032], [3.352, 6.827, 9.132], [2.603, 8.256, 4.976], [0.131, 6.021, 3.992], [1.47, 3.226, 4.31], [4.014, 2.901, 5.646], [4.997, 5.648, 6.871], [2.756, 10.391, 6.894], [10.28, 1.623, 10.752], [5.378, 0.252, 6.265], [9.454, 6.515, 6.586], [9.925, 9.651, 10.653], [10.789, 9.106, 4.991], [8.16, 7.248, 10.66], [7.37, 2.023, 5.796], [2.268, 10.698, 4.269], [8.982, 9.32, 7.644], [0.04, 0.077, 7.678], [8.93, 3.44, 2.098], [10.288, 1.161, 5.217]], "Y": [[5.91, 3.782, 1.48], [6.301, 9.803, 7.912], [9.035, 5.501, 3.085], [4.071, 1.693, 7.62], [0.809, 6.986, 5.75], [0.787, 1.896, 8.789], [10.331, 2.354, 3.409], [1.799, 5.132, 2.882], [8.941, 9.563, 3.302], [1.313, 5.869, 9.094], [8.834, 0.707, 6.798]]}}, "run_times": ["melt and quench on the learned potential PET-MAD-S 1.6 (with VASP's single points, to correct its pressure), 6 runs (98 to 101 atoms): 3,860 to 9,628 s each on 4 vCPUs (AMD EPYC, Intel Xeon).", "r²SCAN+rVV10 relaxation in VASP, 6 runs (98 to 101 atoms): 384 to 2,523 s each on 16 vCPUs (AMD EPYC, Intel Xeon).", "r²SCAN response to a field in VASP, 4 runs (98 to 101 atoms): 1,217 to 10,627 s each on 16 vCPUs (AMD EPYC, Intel Xeon).", "r²SCAN+rVV10 force constants in VASP, 4 runs (98 to 101 atoms): 843 to 1,209 s each on 16 vCPUs (AMD EPYC, Intel Xeon).", "r²SCAN+rVV10 elastic constants in VASP, 6 runs (98 to 101 atoms): 1,061 to 1,601 s each on 16 vCPUs (AMD EPYC, Intel Xeon).", "HSE06 levels in VASP, 4 runs (98 to 101 atoms): 218 to 444 s each on 16 vCPUs (AMD EPYC, Intel Xeon).", "r²SCAN optical spectrum in VASP, 4 runs (98 to 101 atoms): 721 to 1,197 s each on 16 vCPUs (AMD EPYC, Intel Xeon)."]}